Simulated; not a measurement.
{"formula": "Ca3RhIn3Ge2", "space_group": "P-62m", "property": "optical response and colour of a metal", "method": {"name": "r²SCAN", "program": "dft", "known_error": "In our tests on 21 metals, its reflectance near 633 nm missed the measured one by 4 percentage points in the median, but by 19 to 28 in copper, TiN and AuAl₂, and in an earlier test by 38 in VN."}, "notes": ["The spectrum is that of independent particles, without local fields or spin–orbit coupling. The free electrons' damping isn't calculated, but taken as 0.1 eV. The transitions between bands are smeared by 0.1 eV, and their lifetimes, which would smooth peaks and dips, are left out.", "A reflectance is a flat surface's at normal incidence, and the colour is that of its mirror reflection in daylight. They and ε are means over polarisations. The film is free-standing and has that mean ε, and the sunlight is AM1.5G. The sphere is far smaller than the wavelength, and a value for a range is a mean over photon energy. The dip is the lowest clear local minimum from 390 to 750 nm, and its place is only rough.", "The lowest plasmon is taken as the first energy at which ε₁ rises through zero with an ε₂ under 2, or under 5 if that zero is sharp. The strongest peak of energy loss can lie far higher. Over 8 eV ε₁ often grazes zero, so the plasmon can be many eV wide, and another zero could have counted. Its energy hasn't been tested against measurement."], "values": {"unscreened_plasma_energy_of_free_electrons_eV": 3.53, "least_unscreened_plasma_energy_over_polarisations_eV": 3.44, "polarisation_of_plasmon_and_onset": "none, as they are those of the mean ε", "lowest_plasmon_eV": 12.77, "interband_onset_eV": null, "reflectance_percent": {"450 nm": 46, "550 nm": 56, "633 nm": 50, "650 nm": 48}, "permittivity_at_633_nm": {"ε1": 6.5, "ε2": 20}, "dip_in_reflectance": {"wavelength_nm": 420, "reflectance_percent": 44}, "interband_ε2": {"0.5 eV": 8.3, "0.75 eV": 18, "1 eV": 24, "1.25 eV": 24, "1.5 eV": 23, "2 eV": 21, "3 eV": 14, "5 eV": 5.4}, "colour_CIELAB": {"L*": 79, "a*": -7, "b*": 7, "C*": 10}, "sunlight_absorbed_by_an_opaque_piece_percent": 48, "daylight_through_a_10_nm_film_percent": 23, "width_of_hyperbolic_range_eV": 0.0, "absorption_of_a_small_sphere_in_water_um2_per_um3": {"400 to 700 nm": 16, "700 to 1350 nm": 5.5}, "mean_interband_ε2_from_800_to_2500_nm": 20}, "structure": {"cell": {"a": 7.339, "c": 4.392}, "sites": [["Ca", "3f", 0.4143, 0, 0], ["Rh", "1a", 0, 0, 0], ["In", "3g", 0.7579, 0, 0.5], ["Ge", "2d", "1/3", "2/3", 0.5]], "relaxed_in": "r²SCAN", "starting_structure": "a calculated one from the Alexandria database"}, "ground_state": {"method": "r²SCAN", "program": "dft", "energy_above_hull_meV_per_atom": 43, "magnetic_order": "none"}, "notes_on_the_results": {"notes": ["The free electrons' plasma energy is 3.53 eV (3.6 across c and 3.4 along c). The mean ε₁ first rises through zero at 0.63 eV, but with an ε₂ of 19 that is too damped to count as a plasmon. The lowest zero that is sharp, or has little loss, is the plasmon at 12.77 eV.", "Up to 8 eV, the mean ε₂ of the transitions between bands has a local peak of 27 at 1.1 eV. It is already over 1 at 0.3 eV, the lowest energy that is looked at, so no onset is given. A clear window, in which it stays under 1 just above the plasmon, is looked for only where the plasmon lies under 5 eV.", "At 633 nm, depending on the polarisation, it reflects 47% across c and 55% along c, a contrast of 9 points by the unrounded values.", "Between 0.5 and 5 eV, a small sphere of it in water absorbs with its most prominent peak at 2.67 eV, where its cross-section for each volume is 25 μm² per μm³ and ε is −1.3 + 5.5i for the polarisation that absorbs most. By 5 eV that cross-section has risen further, to 91. The sphere's plasmon needs ε₁ near −3.5 and a small ε₂.", "From 2.76 eV to 4.29 eV, ε₁ is negative for one polarisation and positive for another, and that is the widest of several such stretches. But to count as hyperbolic it has to be larger in size than ε₂ in both, and no such range is 0.05 eV wide. Within that stretch it comes nearest at 3.76 eV, where ε is −4.2 + 11i across c and 3.2 + 8.4i along c."]}, "run_times": {"this_property": ["r²SCAN single point with independent-particle optics (9 atoms, 360 k-points, 136 bands, k·p interpolation between the k-points): 2.0 min on 4 vCPUs (AMD EPYC)."]}}